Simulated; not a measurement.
{"conductor": "CoSi (B20)", "space_group": "P2_13 (198)", "shape": "a free-standing (100) film with both faces ending in Co and Si that, as cut, lies 0.87 Å above the next layer, of Co and Si", "atoms_in_the_bare_cut's_repeat": "Co10Si10", "cover_on_the_upper_face": "F", "nominal_thickness_nm_at_r²SCAN's_lattice": 1.1, "series": ["The (100) films of CoSi (B20) with both faces ending in Co and Si that, as cut, lies 0.87 Å above the next layer, of Co and Si, with F on the upper face", "Covers on the 1.10 nm (100) film of CoSi (B20) with both faces ending in Co and Si that, as cut, lies 0.87 Å above the next layer, of Co and Si"], "about": "The ballistic conductance counts the channels that are open along the current, with the atoms at rest. It's the most that this perfect periodic structure could pass, with ideal contacts, and isn't a resistivity: a real line conducts far less once it's longer than a mean free path, and roughness can scatter its surface's states most.", "method": "Plane-wave PAW DFT in VASP, in r²SCAN, PBEsol, RPBE and PBEsol+SOC, at 450 eV, with the datasets F, Si and Co, about 13 Å of vacuum and no dipole correction. The structure is r²SCAN's, and in PBEsol and RPBE it's scaled evenly to that method's own bulk volume, without being relaxed again. PBEsol+SOC adds spin–orbit coupling to PBEsol's converged potential, without further self-consistency. The self-consistent run, which gives the work function, has a Gaussian smearing of 0.06 eV, and k-points that span 60 Å or more. In its fixed potential we took the bands and their slopes at 392 k-points in r²SCAN. Our own script then continued each level linearly across its cell of that mesh, found the chemical potential at 300 K, and averaged the number of open channels over the electrons' energies. The bulk's values are calculated likewise, along the same direction. The nominal thickness is that of a layer that holds the conductor's atoms at the bulk's mean volume for an atom. The adsorption energy is over the bare film and half of a molecule of F2, at 0 K and with no zero-point energy, so a negative one binds. 1 fΩ m² is 10⁻¹⁵ Ω m², and one quantum is 77.5 µS.", "structure_found_by": "It's a flat cut through the crystal. It keeps r²SCAN's bulk lattice along its plane, in the shortest repeat. PBEsol relaxed all its atoms, both as cut and from a shaken start with no symmetry. The shaken one ended no lower, to within 7 meV, so r²SCAN then relaxed the other. Longer repeats and other packings weren't searched, so it needn't be the lowest form, and a real film might reconstruct or break up. One F atom in each repeat was then set on the upper face at 6 places in turn, and the whole film was shaken and relaxed in PBEsol. Those ended up to 1.01 eV apart, and r²SCAN relaxed the lowest, in any symmetry that it nearly had and that cost it no energy. Other coverages, other orders and starts beneath the face weren't tried. The cover has one atom in each repeat of the bare film, or 5.2 per nm². It's perfectly ordered, so it changes the bands but scatters nothing. Its atoms lie 4.4 Å apart, in rows that are 4.4 Å apart and run at 0° to [010] and 90° to [001]. r²SCAN's relaxation has 0.1 eV of smearing, and k-points that span 40 Å or more. With those it also tried a start with parallel moments and one with mixed signs. The cell is 0.134 eV lower with moments, so it was relaxed again with them, and the other methods start from those. Each method's final run also started from larger moments, whose state is taken, with no further relaxation, if it's over 3 meV lower. Another magnetic order may be lower still. The bare film, with which it's compared, is magnetic.", "tests": "Our sums gave free electrons' exact conductance within 1% in one, two and three dimensions, but they can miscount at a node or a small gap, usually upwards, unless the mesh there is very fine. Several metals' bulk conductances are within about 1% of those that a second code, our DFT code, gave by another method, and CoSi's and CuAl2's within 3%. A finer mesh moved most tested bulks' by at most about 1%. In seven films, of Cu, Ru, Mo, NiAl, MoP, CoSi and NbAs, a cutoff of 600 eV, 5 Å more vacuum, denser k-points or a finer mesh for the bands moved r²SCAN's conductance by at most 1.1%, its excess energy by 0.4% and its work function by 0.03 eV (0.7%). ", "lab_check": "The conductance hasn't been checked against measurements. The work functions missed our check, on 24 clean faces of ten elements, in films of 1.5 nm or more, against Derry, Kern and Worth's recommended values (as arXiv:1902.07811 quotes them). On average r²SCAN's were 0.28 eV (5.9%) off, PBEsol's 0.20 eV (4.2%) and RPBE's 0.41 eV (8.7%), mostly too low, where our mark was 5%. Their changes between faces were 38 to 43% off, against a mark of 35%, though about 89% had the right sign.", "doubts": ["Some of these results are doubtful; see the notes after them."], "results": {"r²SCAN": {"ballistic_conductance_along": {"[010]": {"in_quanta_of_2e2_over_h_per_nm_of_width": 3.25, "per_area_of_the_cross_section_per_fOhm_m2": 0.23, "the_bulk's_per_fOhm_m2": 0.0657, "over_the_bulk's": 3.5, "over_the_bare_film's": 0.905, "quanta_with_the_chemical_potential_shifted_by_eV": {"-0.2": 3.42, "-0.1": 3.64, "+0.1": 2.67, "+0.2": 3.09}, "percent_in_the_up_spin": 56, "conductivity_over_the_bulk's_if_all_states_had_one_lifetime": 3.99}, "[001]": {"in_quanta_of_2e2_over_h_per_nm_of_width": 2.52, "per_area_of_the_cross_section_per_fOhm_m2": 0.178, "the_bulk's_per_fOhm_m2": 0.0657, "over_the_bulk's": 2.71, "over_the_bare_film's": 1.08, "quanta_with_the_chemical_potential_shifted_by_eV": {"-0.2": 2.74, "-0.1": 2.82, "+0.1": 2.42, "+0.2": 2.93}, "percent_in_the_up_spin": 48, "conductivity_over_the_bulk's_if_all_states_had_one_lifetime": 2.72}}, "density_of_states_at_the_chemical_potential_per_eV_and_atom_of_the_conductor": 0.304, "the_bulk's_density_of_states": 0.141, "mean_of_the_two_faces'_work_functions_eV": 5.25, "adsorption_energy_eV_per_atom": -3.92, "moments_in_the_atoms'_spheres_muB": {"least": -0.48, "most": 0.85, "sum": 0.59}}, "PBEsol": {"lengths_scaled_by": 1.0007, "ballistic_conductance_along": {"[010]": {"in_quanta_of_2e2_over_h_per_nm_of_width": 3.4, "per_area_of_the_cross_section_per_fOhm_m2": 0.24, "the_bulk's_per_fOhm_m2": 0.0757, "over_the_bulk's": 3.18, "over_the_bare_film's": 0.677, "quanta_with_the_chemical_potential_shifted_by_eV": {"-0.2": 4.61, "-0.1": 3.29, "+0.1": 4.33, "+0.2": 3.89}, "conductivity_over_the_bulk's_if_all_states_had_one_lifetime": 2.08}, "[001]": {"in_quanta_of_2e2_over_h_per_nm_of_width": 3.09, "per_area_of_the_cross_section_per_fOhm_m2": 0.218, "the_bulk's_per_fOhm_m2": 0.0757, "over_the_bulk's": 2.89, "over_the_bare_film's": 0.648, "quanta_with_the_chemical_potential_shifted_by_eV": {"-0.2": 3.66, "-0.1": 3.48, "+0.1": 3.77, "+0.2": 3.01}, "conductivity_over_the_bulk's_if_all_states_had_one_lifetime": 2.05}}, "density_of_states_at_the_chemical_potential_per_eV_and_atom_of_the_conductor": 0.555, "the_bulk's_density_of_states": 0.159, "mean_of_the_two_faces'_work_functions_eV": 5.33, "adsorption_energy_eV_per_atom": -3.76, "moments_in_the_atoms'_spheres_muB": "none"}, "RPBE": {"lengths_scaled_by": 1.0161, "ballistic_conductance_along": {"[010]": {"in_quanta_of_2e2_over_h_per_nm_of_width": 3.27, "per_area_of_the_cross_section_per_fOhm_m2": 0.228, "the_bulk's_per_fOhm_m2": 0.0754, "over_the_bulk's": 3.02, "over_the_bare_film's": 0.784, "quanta_with_the_chemical_potential_shifted_by_eV": {"-0.2": 4.43, "-0.1": 3.77, "+0.1": 4.02, "+0.2": 3.77}, "percent_in_the_up_spin": 58, "conductivity_over_the_bulk's_if_all_states_had_one_lifetime": 2.08}, "[001]": {"in_quanta_of_2e2_over_h_per_nm_of_width": 2.99, "per_area_of_the_cross_section_per_fOhm_m2": 0.208, "the_bulk's_per_fOhm_m2": 0.0754, "over_the_bulk's": 2.76, "over_the_bare_film's": 0.75, "quanta_with_the_chemical_potential_shifted_by_eV": {"-0.2": 3.7, "-0.1": 3.59, "+0.1": 3.41, "+0.2": 3.16}, "percent_in_the_up_spin": 55, "conductivity_over_the_bulk's_if_all_states_had_one_lifetime": 2.08}}, "density_of_states_at_the_chemical_potential_per_eV_and_atom_of_the_conductor": 0.57, "the_bulk's_density_of_states": 0.172, "mean_of_the_two_faces'_work_functions_eV": 5.16, "adsorption_energy_eV_per_atom": -3.58, "moments_in_the_atoms'_spheres_muB": {"least": -0.07, "most": 0.27, "sum": 0.38}}, "PBEsol+SOC": {"lengths_scaled_by": 1.0007, "ballistic_conductance_along": {"[010]": {"in_quanta_of_2e2_over_h_per_nm_of_width": 3.4, "per_area_of_the_cross_section_per_fOhm_m2": 0.24, "the_bulk's_per_fOhm_m2": 0.0743, "over_the_bulk's": 3.23, "over_the_bare_film's": 0.681, "quanta_with_the_chemical_potential_shifted_by_eV": {"-0.2": 4.53, "-0.1": 3.26, "+0.1": 4.3, "+0.2": 3.89}, "conductivity_over_the_bulk's_if_all_states_had_one_lifetime": 2.12}, "[001]": {"in_quanta_of_2e2_over_h_per_nm_of_width": 3.07, "per_area_of_the_cross_section_per_fOhm_m2": 0.217, "the_bulk's_per_fOhm_m2": 0.0743, "over_the_bulk's": 2.92, "over_the_bare_film's": 0.654, "quanta_with_the_chemical_potential_shifted_by_eV": {"-0.2": 3.6, "-0.1": 3.41, "+0.1": 3.75, "+0.2": 2.99}, "conductivity_over_the_bulk's_if_all_states_had_one_lifetime": 2.08}}, "density_of_states_at_the_chemical_potential_per_eV_and_atom_of_the_conductor": 0.558, "the_bulk's_density_of_states": 0.158}}, "agreement_on_the_conductance_per_area": {"[010]": {"range_across_methods_as_percent_of_their_mean": 5, "it_is": "above the bulk's in every method"}, "[001]": {"range_across_methods_as_percent_of_their_mean": 20, "it_is": "above the bulk's in every method"}}, "inside_the_film": {"about": "In r²SCAN. The shares of the conductance along [010] weigh each state by its projections on the atoms' spheres, which favour d orbitals.", "layers": 20, "spacings_of_the_top_layers_in_the_bulk_and_here_A": [[0.047, -0.272], [0.821, 0.776], [0.047, 0.259]], "the_cover": {"atoms_per_nm2": 5.2, "height_over_the_conductor's_highest_atom_A": 1.59, "bonds_within_1.25_times_its_shortest_A": {"Si": [1.63]}, "percent_of_the_conductance": 0.2}, "percent_of_the_conductance_by_layer_from_the_top": [["Co", 11.4], ["Si", 0.4], ["Si", 1.8], ["Co", 9.5], ["Co", 7.2], ["Si", 0.3], ["Si", 0.6], ["Co", 6.5], ["Co", 8.3], ["Si", 0.4], ["Si", 0.5], ["Co", 8.2], ["Co", 8.8], ["Si", 0.8], ["Si", 0.5], ["Co", 8.0], ["Co", 14.7], ["Si", 1.9], ["Si", 1.5], ["Co", 8.6]]}, "structure_in_r²SCAN": {"repeat_A": [[4.3833, 0.0, 0.0], [0.0, 4.3833, 0.0]], "currents'_directions": {"[010]": [1.0, 0.0, 0.0], "[001]": [0.0, 1.0, 0.0]}, "atoms_A": [["Co", 4.944, 4.961, 7.554], ["Si", 5.776, 2.78, 7.529], ["Si", 7.138, 5.032, 8.119], ["Co", 3.622, 2.793, 8.411], ["Co", 5.871, 3.735, 9.678], ["Si", 4.976, 5.875, 9.684], ["Si", 3.616, 3.7, 10.5], ["Co", 7.097, 5.939, 10.564], ["Co", 4.94, 5.011, 11.839], ["Si", 5.807, 2.868, 11.908], ["Si", 7.187, 5.066, 12.714], ["Co", 3.669, 2.815, 12.768], ["Co", 5.896, 3.747, 14.038], ["Si", 4.989, 5.892, 14.12], ["Si", 3.634, 3.685, 14.917], ["Co", 7.114, 5.909, 14.949], ["Co", 4.977, 4.996, 16.186], ["Si", 5.856, 2.879, 16.445], ["Si", 7.233, 4.927, 17.221], ["Co", 3.686, 2.763, 16.949], ["F", 2.562, 0.728, 18.813]], "their_moments_muB": [0.85, -0.03, -0.01, 0.33, 0.49, -0.02, -0.01, 0.39, 0.29, 0.01, -0.01, -0.39, -0.38, 0.01, 0.02, -0.48, -0.18, 0.01, 0.03, -0.41, 0.01]}, "notes_on_the_results": {"doubts": ["It has moments in r²SCAN, unlike the bulk in these runs. r²SCAN tends to overestimate a metal's moments, so they may be too large or spurious.", "The methods differ by over half on the largest moment, which is part of their spread."]}, "run_times": ["r²SCAN relaxation of a bulk crystal, in VASP, 2 runs (8 atoms): 38 to 70 s each on 16 vCPUs (AMD EPYC).", "r²SCAN bands of a bulk crystal, in VASP (8 atoms): 986 s on 32 vCPUs (Intel Xeon).", "PBEsol relaxation of a bulk crystal, in VASP, 2 runs (8 atoms): 15 to 37 s each on 16 vCPUs (AMD EPYC).", "PBEsol bands of a bulk crystal, in VASP (8 atoms): 560 s on 32 vCPUs (AMD EPYC).", "RPBE relaxation of a bulk crystal, in VASP, 2 runs (8 atoms): 25 to 71 s each on 16 vCPUs (AMD EPYC).", "RPBE bands of a bulk crystal, in VASP (8 atoms): 476 s on 32 vCPUs (Intel Xeon).", "PBEsol bands with spin–orbit coupling of a bulk crystal, in VASP (8 atoms): 2,521 s on 32 vCPUs (AMD EPYC).", "PBEsol relaxation of a film, in VASP, 9 runs (20 to 21 atoms): 310 to 1,824 s each on 16 vCPUs (AMD EPYC, Intel Xeon).", "r²SCAN relaxation of a film, in VASP, 4 runs (20 to 21 atoms): 702 to 2,945 s each on 16 vCPUs (AMD EPYC, Intel Xeon).", "r²SCAN single point of a film, in VASP, 7 runs (20 to 21 atoms): 1,316 to 5,931 s each on 16 vCPUs (AMD EPYC, Intel Xeon).", "r²SCAN relaxation of a film, in VASP, which ended unfinished, 3 runs (20 to 21 atoms): 2,350 to 5,669 s each on 16 vCPUs (AMD EPYC).", "r²SCAN bands of a film, in VASP, 2 runs (20 to 21 atoms): 8,274 to 13,086 s each on 16 vCPUs (AMD EPYC, Intel Xeon).", "r²SCAN single point of a bulk crystal, in VASP (8 atoms): 175 s on 16 vCPUs (AMD EPYC).", "PBEsol bands of a film, in VASP, 2 runs (20 to 21 atoms): 2,945 to 6,160 s each on 16 vCPUs (AMD EPYC, Intel Xeon).", "PBEsol single point of a film, in VASP, 3 runs (20 to 21 atoms): 901 to 2,193 s each on 16 vCPUs (AMD EPYC, Intel Xeon).", "PBEsol single point of a bulk crystal, in VASP (8 atoms): 135 s on 16 vCPUs (Intel Xeon).", "RPBE bands of a film, in VASP, 2 runs (20 to 21 atoms): 3,119 to 4,956 s each on 16 vCPUs (AMD EPYC, Intel Xeon).", "RPBE single point of a film, in VASP, 3 runs (20 to 21 atoms): 784 to 1,974 s each on 16 vCPUs (AMD EPYC).", "RPBE single point of a bulk crystal, in VASP (8 atoms): 84 s on 16 vCPUs (AMD EPYC).", "PBEsol bands with spin–orbit coupling of a film, in VASP, 2 runs (20 to 21 atoms): 4,112 to 10,973 s each on 16 vCPUs (AMD EPYC, Intel Xeon).", "PBEsol relaxation of a film, in VASP, which ended unfinished, 3 runs (21 atoms): 3,058 to 3,317 s each on 16 vCPUs (AMD EPYC, Intel Xeon).", "r²SCAN relaxation of a molecule, in VASP, 2 runs (2 atoms): 22 to 31 s each on 16 vCPUs (AMD EPYC).", "r²SCAN single point of a molecule, in VASP (2 atoms): 42 s on 16 vCPUs (AMD EPYC).", "PBEsol relaxation of a molecule, in VASP, 2 runs (2 atoms): 6 to 47 s each on 16 vCPUs (AMD EPYC).", "PBEsol single point of a molecule, in VASP (2 atoms): 12 s on 16 vCPUs (AMD EPYC).", "RPBE relaxation of a molecule, in VASP, 2 runs (2 atoms): 8 to 17 s each on 16 vCPUs (AMD EPYC).", "RPBE single point of a molecule, in VASP (2 atoms): 12 s on 16 vCPUs (AMD EPYC)."]}